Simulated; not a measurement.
{"formula": "Ta5W4Au", "space_group": "P4/mmm", "property": "electric field gradients and quadrupole couplings", "method": {"name": "r²SCAN", "program": "dft", "known_error": "These runs use's own PAW data, which differ from the ground state's."}, "notes": ["The gradients are for atoms at rest. Vzz is the tensor's principal value of largest size. A coupling is the size of eQVzz/h, for the isotope's tabulated quadrupole moment Q (Stone, IAEA, INDC(NDS)-0833, 2021). A site's number counts its element's sites in the structure's order.", "Spin–orbit coupling is left out, which can move the gradients at and beside Ta, W and Au. In our tests it moved some heavy elements' by next to nothing, and Bi's in Bi₂Se₃ by over half.", "We haven't compared a gradient at W1 and W2 with measurement, so the known error doesn't cover it."], "values": {"sites": {"Ta1": {"Vzz_1e21_V_per_m2": 1.01, "asymmetry": 0.0, "isotope": "181Ta", "quadrupole_coupling_size_MHz": 77.6, "highest_NQR_line_MHz": 16.6}, "Ta2": {"Vzz_1e21_V_per_m2": -4.18, "asymmetry": 0.0, "isotope": "181Ta", "quadrupole_coupling_size_MHz": 321, "highest_NQR_line_MHz": 68.7}, "Ta3": {"Vzz_1e21_V_per_m2": 9.78, "asymmetry": 0.0, "isotope": "181Ta", "quadrupole_coupling_size_MHz": 750, "highest_NQR_line_MHz": 161}, "W1": {"Vzz_1e21_V_per_m2": -2.24, "asymmetry": 0.0}, "W2": {"Vzz_1e21_V_per_m2": 11.2, "asymmetry": 0.0}, "Au": {"Vzz_1e21_V_per_m2": -10.4, "asymmetry": 0.0, "Vzz_axis": "along c (towards a neighbouring W)", "isotope": "197Au", "quadrupole_coupling_size_MHz": 138, "highest_NQR_line_MHz": 69.0}}}, "structure": {"cell": {"a": 3.259, "c": 16.043}, "sites": [["Ta", "1a", 0, 0, 0], ["Ta", "2g", 0, 0, 0.1996], ["Ta", "2g", 0, 0, 0.3932], ["W", "2h", 0.5, 0.5, 0.0993], ["W", "2h", 0.5, 0.5, 0.3006], ["Au", "1d", 0.5, 0.5, 0.5]], "relaxed_in": "r²SCAN", "starting_structure": "a calculated one from the Alexandria database"}, "ground_state": {"method": "r²SCAN", "program": "dft", "energy_above_hull_meV_per_atom": 61, "magnetic_order": "none"}, "notes_on_the_results": {"notes": ["By Löwdin's projections in the DFT code, Au's d orbitals hold 9.47 electrons, and dxy + dx²−y² − (dxz + dyz)/2 − dz² is +0.03, with z along the axis of Vzz. These counts move charge from anions to cations, so they compare only between sites with like neighbours, and to about 0.03 electron. A positive imbalance makes Vzz more positive, but uneven p orbitals, which aren't counted, often outweigh it.", "The gradient at Au is less sure than the known error says. Those of linear gold(I) were 11 to 38% too small, and those of square-planar gold(III) up to 1.9 mm/s off, most of all where the measured one is near zero.", "At Ta1, Ta2, Ta3, W1 and W2, a coarser mesh of k-points may change the gradient by up to a quarter, or by 0.04 × 10²¹ V/m² where it is small."]}, "run_times": {"this_property": ["r²SCAN single point with electric field gradients (10 atoms, 2,352 k-points): 2.9 min on 4 vCPUs (Intel Xeon).", "r²SCAN single point with electric field gradients on a coarser k-mesh as a check (10 atoms, 1,176 k-points): 46 s on 4 vCPUs (Intel Xeon).", "r²SCAN single point (10 atoms, 484 k-points): 27 s on 4 vCPUs (Intel Xeon).", "Together these used 16 vCPU-minutes."]}}